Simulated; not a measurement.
{"formula": "Cu2Ga2TeSe3", "space_group": "C2", "property": "dielectric response", "method": {"name": "r²SCAN perturbation theory, at 0 K", "program": "dft"}, "notes": ["In our tests on crystals that have gaps under 1.5 eV and no Pb or Bi, the electronic permittivity was up to 40% off.", "Our six compounds of Cu had electronic permittivities 15 to 38% too high.", "The indices and the reflectance, at normal incidence, hold well below the gap and above the vibrations, and the polarisability is by Clausius and Mossotti's relation. A single permittivity is a mean over directions, and the single index and the reflectance follow from the mean electronic permittivity. The principal indices are listed lowest first, and the birefringence is their spread.", "Tensors have x along a and y in the plane of a and b, and a Born tensor is that of the atom at its site's listed position, with a row for each direction of the field. An element's sites are numbered in the structure's order.", "The listed frequencies are harmonic, at Γ and transverse, with each degenerate set given once. Stability away from Γ wasn't calculated.", "The static permittivity is for a cell that keeps its shape, so it leaves out any part from a piezoelectric strain.", "The values leave out spin–orbit coupling.", "The remaining notes are on the crystal's structure and ground state.", "r²SCAN puts Cu's and Ag's filled d levels too high, so such a compound's gap is typically 0.6 to 1.1 eV too narrow, and can close."], "caution": "Some of these results are doubtful; see the notes after them.", "values": {"static_permittivity": 12.6, "electronic_permittivity": 10.2, "ionic_permittivity": 2.35, "refractive_index": 3.2, "principal_refractive_indices": [3.175, 3.197, 3.225], "birefringence": 0.05, "reflectance_below_the_gap": 0.274, "electronic_polarisability_Å3_per_formula_unit": 33.4, "static_permittivity_tensor": [[13.0, 0, 0.3], [0, 12.4, 0], [0.3, 0, 12.3]], "electronic_permittivity_tensor": [[10.4, 0, 0], [0, 10.2, 0], [0, 0, 10.1]], "born_charges_e": [{"site": "Cu", "mean": 0.88, "tensor": [[0.84, -0.06, 0], [0.14, 0.88, -0.16], [0.06, 0.09, 0.9]]}, {"site": "Ga", "mean": 2.67, "tensor": [[2.79, -0.12, 0.14], [0.13, 2.61, -0.28], [0.06, 0.24, 2.6]]}, {"site": "Te", "mean": -1.34, "tensor": [[-1.02, 0, -0.27], [0, -1.04, 0], [-0.4, 0, -1.96]]}, {"site": "Se1", "mean": -1.95, "tensor": [[-2.81, 0, 0.33], [0, -1.58, 0], [0.53, 0, -1.47]]}, {"site": "Se2", "mean": -1.9, "tensor": [[-1.72, 0.62, -0.17], [0.65, -2.18, 0.29], [-0.19, 0.32, -1.79]]}], "infrared_active_frequencies_cm-1": [63, 65, 81, 89, 89, 93, 148, 150, 166, 166, 172, 176, 185, 186, 189, 219, 222, 227, 229, 233, 238], "permittivity_that_each_adds": [0.0, 0.0, 0.07, 0.0, 0.0, 0.0, 0.03, 0.02, 0.0, 0.02, 0.0, 0.11, 0.16, 0.02, 0.27, 0.34, 0.05, 0.41, 0.17, 0.58, 0.1], "other_optical_frequencies_cm-1": [], "highest_polar_longitudinal_frequency_cm-1": 253}, "structure": {"cell": {"a": 12.648, "b": 5.708, "c": 5.725, "beta": 116.41}, "sites": [["Cu", "4c", 0.1316, 0, 0.8688], ["Ga", "4c", 0.1282, 0.5232, 0.388], ["Te", "2a", 0, 0.2506, 0], ["Se", "2b", 0, 0.7701, 0.5], ["Se", "4c", 0.2498, 0.2641, 0.7513]], "relaxed_in": "r²SCAN", "starting_structure": "a calculated one from the Open Quantum Materials Database"}, "ground_state": {"method": "r²SCAN", "program": "dft", "energy_above_hull_meV_per_atom": 14, "magnetic_order": "none"}, "notes_on_the_results": {"notes": ["The k-mesh may be coarse for the vibrations. It wasn't refined further, since a small error in their forces would change the static permittivity by under 4%.", "The least direct gap is only 0.57 eV in r²SCAN, whose gaps are usually too narrow, so the electronic permittivity and the figures that follow from it may be too large. In our tests r²SCAN's ε∞ was 7% above measurement in GaAs, but 29% in Cu₂O, whose band edge has d states.", "Of the 2.35 that the ions add to the mean permittivity, 0.58 comes from the vibration at 233 cm⁻¹ (kinetic energy 53% Se and 46% Ga), 0.41 from that at 227 cm⁻¹ (60% Ga and 31% Se) and 0.34 from that at 219 cm⁻¹ (50% Ga, 32% Se and 19% Te). The lowest vibration that adds 0.1 or more is at 176 cm⁻¹ (42% Se, 28% Cu and 25% Te), and adds 0.11. The polar vibrations' mean frequency, weighted by what each adds and taken over inverse squares, is 212 cm⁻¹. That leaves out those under 150 cm⁻¹, which together add only 0.10.", "The lowest optical vibration's kinetic energy is 48% Cu, 25% Se, 17% Te and 10% Ga, and the highest one's 58% Ga and 42% Se."], "on_the_method": {"known_error": "In our tests against measurements, in r²SCAN, electronic permittivities over 5, in transition metals' compounds, were typically 16% too high (12 crystals), and static ones under 20 in those compounds were 13% off (10, mostly measured at room temperature)."}}, "run_times": {"this_property": ["r²SCAN DFPT Γ-point phonons, permittivity and Born charges with their ground state (8 atoms, 200 k-points, further k-points of its own for the field's response): 3.8 min on 16 vCPUs (AMD EPYC)."]}}